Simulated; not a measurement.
{"formula": "Ni2Pd3Pt", "space_group": "C2/m", "property": "plasma frequency and Fermi velocity", "method": {"name": "r²SCAN", "program": "The DFT code and BoltzTraP2 26.3.1", "known_error": "In our tests on 28 metals, its plasma frequencies missed the measured ones by 13% in the median and were mostly too high, most of all in the magnets Fe and FeSn, at 1.7 and 2.6 times the measured."}, "notes": ["BoltzTraP2 interpolated the bands from 6860 irreducible k-points. The sums over the Fermi surface are at 300 K, without spin–orbit coupling. The plasma frequency is Drude's, unscreened. All electrons are taken to have one mean free path λ, which isn't calculated. Correlations that make electrons heavier are left out.", "These are the figures of the magnetic order that is given, and can change much with that order.", "The remaining notes are on the crystal's structure and ground state.", "r²SCAN can give a metal moments that are too large, or that the real one lacks, and can choose the wrong order."], "structure": {"cell": {"a": 11.472, "b": 3.824, "c": 8.417, "beta": 116.41}, "sites": [["Ni", "4i", 0.0417, 0, 0.3831], ["Ni", "4i", 0.2854, 0, 0.6208], ["Pd", "4i", 0.126, 0, 0.138], ["Pd", "4i", 0.2069, 0, 0.8678], ["Pd", "4i", 0.4639, 0, 0.1391], ["Pt", "4i", 0.3735, 0, 0.3928]], "relaxed_in": "r²SCAN", "starting_structure": "a calculated one from the Alexandria database"}, "values": {"plasma_frequency_eV": 5.0, "rms_fermi_velocity_1e5_m_per_s": 4.12, "resistivity_times_mean_free_path_1e-16_ohm_m2": 10.2, "lowest_plasma_frequency_eV": 4.55, "highest_plasma_frequency_eV": 5.29, "resistivity_times_mean_free_path_along_best_axis_1e-16_ohm_m2": 8.95, "resistivity_times_mean_free_path_along_worst_axis_1e-16_ohm_m2": 13.1, "spin_polarisation_of_current_percent": 39}, "ground_state": {"method": "r²SCAN", "program": "dft", "energy_above_hull_meV_per_atom": 19, "magnetic_order": "ferromagnetic"}, "notes_on_the_results": {"notes": ["The plasma frequency is 5.29 eV at 4° from a, 5.13 along b and 4.55 at 4° from the normal to the ab plane, with a root mean square of 5.00.", "The resistivity times λ is 8.95 × 10⁻¹⁶ Ω m² at 2° from a, 9.45 along b and 13.1 at 2° from the normal to the ab plane, with a harmonic mean of 10.2.", "The mean plasma frequency is 4.17 eV for the majority spin and 2.76 eV for the minority spin, which add in squares. In these sums the two spins have 0.18 and 0.59 states per eV and atom, with root-mean-square velocities of 7.05 and 2.60 × 10⁵ m/s. With one relaxation time, the current's spin polarisation is 39%, in favour of the majority spin."]}, "run_times": {"this_property": ["r²SCAN single point with band energies, 39 runs (12 atoms, 648 k-points, spin-polarised): from 34 s (bands at 327 k-points) to 95 s (bands at 320 k-points) on 16 vCPUs, summing to 36 min.", "BoltzTraP2, band interpolation and Boltzmann transport, 4 runs (12 atoms, 20 bands): from 20 s (134 irreducible k-points) to 57 s (2,378 irreducible k-points) on 4 vCPUs (AMD EPYC), summing to 2.1 min.", "BoltzTraP2, band interpolation and Boltzmann transport (12 atoms, 20 bands, 6,860 irreducible k-points): 2.7 min on 32 vCPUs (Intel Xeon).", "Together these used 11 vCPU-hours."]}}